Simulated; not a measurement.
{"step": "AlCl2F* → AlCl2* + F*", "face": "IrAl(110)", "about": "Part of a network of reactions for the thermal atomic layer deposition of IrAl on itself. The slab was cut from the crystal at rev-vdW-DF2's lattice (a = 3.006 Å), and is 6.5 Å thick, with its lowest 50% of atoms held and Al and Ir outermost. In rev-vdW-DF2 it had the lowest surface energy, by only 1 to 3%, of 8 endings of 5 low-index faces that aren't polar, each in its smallest cell, at chemical potentials midway between those of the film's equilibria with its two neighbouring solids. In rev-vdW-DF2's tests of this slab with Cl, CO and an adatom, a finer k-mesh than the energies' moved an energy of adsorption by up to 0.04 eV (2.2%), a wider cell (where the site was the same) by 0.02 eV (1.0%), and more held layers by 0.08 eV (4.1%), where the percentages are of those energies' mean size.", "method": "Plane-wave PAW DFT in our DFT code. rev-vdW-DF2 made the structures and vibrations, from starts that learned potentials proposed, and r²SCAN+rVV10, optB88-vdW and RPBE are single points on those structures. optB88-vdW is close kin to rev-vdW-DF2, so their agreement shows little, and RPBE has no dispersion, so it binds large fragments too weakly. A star marks what is adsorbed. Each fragment is alone in its cell on a clean face, where a film that grows is crowded and rough. Energies are electronic, with no zero-point energy unless they say so. The slab is Al32Ir32, with its lowest 32 atoms held, in a cell of 1.02 nm² by 25 Å, with a dipole correction. Its k-mesh is 2×2 shifted for structures and 3×3 for energies, which are extrapolated from a Gaussian smearing of 0.2 eV. Each energy had a search for lower electronic states. rev-vdW-DF2's also tested for a magnet, and the other methods have spin only where it found one. Wavenumbers are with the slab held still, so by the reduced mass the stretch of a bond to one of its atoms is too low, by up to about half where that atom is much the lighter. Reactants and products are each at their lowest found, and apart, from runs that aren't among those timed here. Free molecules and solids were relaxed in rev-vdW-DF2 too, in cells and meshes of their own, and each method has one cutoff for them and the slab. Atoms count as bonded within 1.22 times the sum of their covalent radii plus 0.1 Å, and hollows of different stacking aren't told apart.", "search": "The learned potential PET-MAD began 18 scans and 40 guesses with the bonds half made, and refined the lowest, which it also tried at 24 other places. Another learned potential climbed from 32 copies of the lowest tops. DFT tried 3 of the lowest paths, and a lower one may exist. Moves between sites and conformers are taken to be faster than the step. One calculator jumped between all these structures, which is the likely cause of any warning on its trajectory's energy.", "known_errors": ["Against 15 barriers of small molecules on Ru, Rh, Ir and NiAl, derived from measurements (three are those of functionals that match molecular beams, one of them RPBE), the mean absolute error was 0.41 eV (46% of the mean size) in rev-vdW-DF2, 0.50 (55%) in r²SCAN+rVV10, 0.35 (39%) in optB88-vdW and 0.16 (18%) in RPBE. On average rev-vdW-DF2 put the 7 from the gas 0.56 eV (77%) too low, the 5 splittings on the surface 0.29 eV (31%) too low and the 3 recombinations 0.28 eV (22%) too high. In rev-vdW-DF2, 29 differences between them of over 0.2 eV (0.87 on average) were 58% off, and 86% had the right sign. So rev-vdW-DF2 missed our pass mark (0.2 eV and 25%, with differences under 50% off and 85% right in sign). RPBE met it. Trends between faces are barely tested. No measured case had a halogen, a precursor or a large ligand, or was on Mo or a silicide.", "In all 26 whole reactions that were checked against tabulated enthalpies (of metal halides, carbonyls and RuO₄), all four methods put the way from the gaseous precursor to the film too far uphill, by a mean 1.6 to 1.9 eV a molecule (47% to 57% of the mean size). Their spread doesn't show this error, and how it's shared among the steps is unknown.", "A random 162 steps were searched again on PET-MAD alone, about three times as hard and from another seed. In rev-vdW-DF2 its top was over 0.1 eV lower (about 14% of a typical barrier) in 24, and that much higher in 11. Only 10 of the lower ones were converged saddles that lead to the products, and those were at most 0.5 eV lower.", "As a test of the program alone, VASP made r²SCAN+rVV10 single points on the same structures for 1099 steps of smaller fragments without spin. Its barriers differed from our DFT code's by a mean 0.004 eV (0.6% of their mean size), and by at most 0.03."], "outcome": "The top is a saddle that was converged on DFT's forces, with a negative curvature along its mode. DFT relaxations from its two sides gave the structures before and after it. Those could stop at 0.05 eV/Å, so either may be a shelf and no true minimum. The saddle's mode hardly changes the reacting Al–F distance, so it's mainly another motion, such as a turn, a slide or an approach to the slab.", "top_above_the_reactants_eV": {"rev-vdW-DF2": 1.14, "r²SCAN+rVV10": 1.18, "optB88-vdW": 1.11, "RPBE": 1.03, "range": "0.15 eV, 13% of their mean size (0.07 eV without RPBE)"}, "top_above_the_free_molecule_eV": {"rev-vdW-DF2": -1.07, "r²SCAN+rVV10": -1.31, "optB88-vdW": -1.12, "RPBE": -0.29, "range": "1.02 eV, 108% of their mean size (0.24 eV without RPBE)", "signs": "agree"}, "reaction_energy_eV": {"rev-vdW-DF2": 0.75, "r²SCAN+rVV10": 0.94, "optB88-vdW": 0.7, "RPBE": 0.59, "range": "0.35 eV, 47% of their mean size (0.24 eV without RPBE)", "signs": "agree"}, "rates": {"about": "By transition-state theory, at kT/h over the highest in free energy of the top and the two sides, with no tunnelling, diffusion or count of equivalent paths. Where two fragments meet, a constant is per site, and is to be multiplied by both coverages. The adsorbate's atoms vibrate harmonically on a rigid slab, with imaginary modes and those under 50 cm⁻¹ raised to that, which understates the entropy of what is loosely bound.", "°C": [200, 300, 400], "forward": {"rev-vdW-DF2_zero_point_change_to_the_top_eV": -0.02, "rev-vdW-DF2_prefactor_over_the_top_at_300_°C_per_s": "1.2e+13", "log10_rate_constant_per_s": {"rev-vdW-DF2": [1.1, 3.2, 4.7], "r²SCAN+rVV10": [0.7, 2.9, 4.4], "optB88-vdW": [1.5, 3.5, 5.0], "RPBE": [2.4, 4.3, 5.6], "range": [1.7, 1.4, 1.2], "range_without_RPBE": [0.8, 0.6, 0.6]}}, "backward": {"rev-vdW-DF2_zero_point_change_to_the_top_eV": 0.0, "rev-vdW-DF2_prefactor_over_the_top_at_300_°C_per_s": "1.5e+12", "log10_rate_constant_per_s": {"rev-vdW-DF2": [8.0, 8.8, 9.3], "r²SCAN+rVV10": [9.6, 10.0, 10.4], "optB88-vdW": [7.8, 8.6, 9.1], "RPBE": [7.6, 8.4, 8.9], "range": [2.0, 1.6, 1.5], "range_without_RPBE": [1.8, 1.4, 1.3]}}, "from_the_gas": {"about": "Of an ideal gas that is trapped at every collision, and then either leaves or takes this step, on 15 sites a nm².", "collisions_per_site_and_s_at_10_Pa": [7500.0, 6800.0, 6300.0], "log10_chance_per_collision": {"rev-vdW-DF2": [0.0, 0.0, 0.0], "r²SCAN+rVV10": [0.0, 0.0, 0.0], "optB88-vdW": [0.0, 0.0, 0.0], "RPBE": [-1.7, -2.1, -2.3], "range": [1.7, 2.1, 2.3], "range_without_RPBE": [0.0, 0.0, 0.0]}}}, "in_rev-vdW-DF2": {"apart": {"AlCl2F*": "Al to 1 Al and 1 Ir; Cl to 1 Ir; F to 1 Al", "AlCl2*": "Al to 2 Al and 2 Ir; Cl to 1 Al", "F*": "F to 1 Al"}, "along_the_path": {"before": {"eV_against_the_top_on_the_structures_mesh": -0.88, "parting_Al1–F4_Å": 1.82, "bonded": "Al to 1 Al and 1 Ir; Cl to 1 Ir; F to 1 Al"}, "top": {"eV_against_the_top_on_the_structures_mesh": 0.0, "parting_Al1–F4_Å": 3.95, "bonded": "Al to 1 Ir; F to 1 Al"}, "after": {"eV_against_the_top_on_the_structures_mesh": -0.4, "parting_Al1–F4_Å": 4.67, "bonded": "Al to 2 Al and 2 Ir; Cl to 1 Al; F to 1 Al"}}, "at_the_top": {"bonds_to_the_slab_Å": {"Al1–Ir(s)": [2.4], "F4–Al(s)": [1.77]}, "own_bonds_Å": {"Al1–Cl2": 2.15, "Al1–Cl3": 2.11}, "bader_charge_e": -0.3, "bader_charges_e": {"Al1": 2.14, "Cl2": -0.8, "Cl3": -0.8, "F4": -0.84}, "work_function_eV": {"clean": 5.22, "with_it": 5.89}, "d_band_centre_of_the_bonded_atoms_when_clean_eV": -1.69, "largest_move_of_a_slab_atom_Å": 0.14, "wavenumbers_cm-1": "20i 14 30 91 99 108 134 170 233 459 471 529", "structure_Å": "Al1 0.00 0.00 2.22; Cl2 -0.55 -1.86 3.13; Cl3 0.74 1.41 3.61; F4 -1.02 3.75 1.50; Ir(s) -0.12 0.24 -0.16; Al(s) -0.97 2.64 0.12"}}, "notes": ["No barrier was sought between the gas and its adsorbed state."], "run_times": ["a search for a fragment's poses with the learned potential PET-MAD (68 atoms): 244 s on 16 vCPUs (AMD EPYC).", "a search for a step's saddles with the learned potential PET-MAD (68 atoms): 489 s on 16 vCPUs (AMD EPYC).", "rev-vdW-DF2 search for a saddle and its ends in our DFT code, with the learned potential PET-MAD choosing the steps, 2 runs (68 atoms): 118 to 4,429 s each on 16 vCPUs (Intel Xeon).", "rev-vdW-DF2 relaxation of a slab in our DFT code (64 atoms): 18 s on 16 vCPUs (AMD EPYC).", "rev-vdW-DF2 single point on a slab in our DFT code, with a search for lower electronic states, 3 runs (64 to 68 atoms): 13 to 272 s each on 16 vCPUs (AMD EPYC, Intel Xeon).", "r²SCAN+rVV10 single point on a slab in our DFT code, with a search for lower electronic states, 2 runs (64 to 68 atoms): 79 to 286 s each on 16 vCPUs (AMD EPYC, Intel Xeon).", "optB88-vdW single point on a slab in our DFT code, with a search for lower electronic states, 2 runs (64 to 68 atoms): 30 to 33 s each on 16 vCPUs (AMD EPYC).", "RPBE single point on a slab in our DFT code, with a search for lower electronic states, 2 runs (64 to 68 atoms): 19 to 51 s each on 16 vCPUs (AMD EPYC, Intel Xeon).", "searches for saddles and their ends with a learned potential, and not DFT (68 atoms): 6 s on one shared H100.", "rev-vdW-DF2 force constants of an adsorbate by finite differences in our DFT code (68 atoms): 837 s on 16 vCPUs (Intel Xeon)."]}